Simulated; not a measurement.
{"reaction": "[Cu(NH₂OH)₂(H₂O)₄]²⁺ + e⁻ ⇌ [Cu(NH₂OH)₂]⁺ + 4 H₂O", "what": "Reduction of Cu(II) with 2 × hydroxylamine, at a net charge of +2, to Cu(I), with no proton", "ligand": {"name": "hydroxylamine", "as_a_neutral_molecule": "NH₂OH", "SMILES_without_its_movable_protons,_and_with_its_donors_numbered": "[NH2:1][O-:2]"}, "about": "An equilibrium in water at 25 °C and infinite dilution, of the sort that decides what wet etches, cleans and polishes dissolve and keep in solution. A complex here has one central atom, and is given in its lowest form found, with whatever number of bound waters that has. Ions and ligands are crossed to fill series, so many of these species would really precipitate, polymerise or react further, or form too slowly to be seen, and none of that is considered.", "series": ["Reduction of M(II) with 2 × hydroxylamine, at a net charge of +2, to M(I), with no proton", "Reduction of Cu(II) with 2 × L, at a net charge of +2, to Cu(I), with no proton", "Reduction of Cu(II) with n × hydroxylamine, at a net charge of +2, to Cu(I), with no proton", "Reduction of Cu(II) with 2 × hydroxylamine, at a net charge of q, to Cu(I), with no proton"], "method": {"solvent": "There are two models of the water, both inside a continuum. The fuller one gives each solute 12 explicit outer waters, beyond any that are bound to its centre. The other has no outer waters. The continuum has no hydrogen bonds, and hydrates small or highly charged ions too weakly, so without outer waters a reaction that neutralises charge is often too favourable by many powers of ten.", "structures": "The learned potential OrbMol-v2, with a cheap continuum and corrections from DFT, searched the number of bound waters, the donors, the protons' places, the shape and the conformation. The lowest forms were then relaxed in B3LYP-D4 by PySCF, in C-PCM water with SMD's radii, with def2-SVP on H to F, def2-TZVP on heavier atoms (less the main groups' f functions), and diffuse functions on N, chalcogens and halogens. They were ranked by their free energy in ωB97M-V, the main method, less 8 kJ/mol for each bound water, which is our estimate of its gain from outer waters. The lowest was given outer waters, as were any close second and any likely form with one or two more bound waters, which may last only among outer ones. The lowest of those was then taken, by that method and the potential's vibrations, or by DFT's own where those were in doubt. It's used in every method. The model with no outer waters uses the form from which that cluster was begun, which needn't be its own lowest. Except under its clusters, a species is described below as it is with no outer waters.", "outer_waters": "The learned potential searched about 250 arrangements of the outer waters on that form, and B3LYP-D4 relaxed the whole of the likeliest cluster in which the solute keeps its protons and ligands. Its vibrations are from one-sided differences of DFT's forces, less the potential's estimate of their anharmonic error. A solute X has the chemical potential of X(H₂O)₁₂, less that of (H₂O)₁₂ at a twelfth of the liquid's concentration. One minimum so stands for the liquid's many arrangements. Bound waters may come off as it relaxes, which leaves more than 12 outer ones, and those further ones are subtracted at water's own chemical potential. The solute's conformation isn't searched again among the waters, so it may keep an inner hydrogen bond that they would really open. A free ligand, or an ion with only water's ligands, usually has the mean of two or three independent searches. Any CCSD(T) value with outer waters is ωB97M-V's, plus what CCSD(T) changes in the reaction without them, in which each proton is for this counted as H₃O⁺ less H₂O. There is none if a species has another form among the waters.", "free_energies": "All methods share the terms for nuclear motion: a rigid rotor with B3LYP-D4's unscaled harmonic vibrations, from differences of its forces, with Grimme's free-rotor entropy for modes under about 100 cm⁻¹. Small imaginary wavenumbers, which waters' nearly free turns often give, count as real. The terms include the spin's multiplicity and the symmetry number, which for a complex and its clusters is that of its donors on the nearest ideal polyhedron, halved if it's chiral and its ligand isn't. A linear complex has the whole molecule's, if that is larger. Other forms, conformers and orbital degeneracy aren't counted. Solutes are at 1 mol/L, and water is the pure liquid.", "energies": "Final energies are single points by PySCF, in the def2-TZVPD basis with density fitting, in SMD's continuum of water at 25 °C, with SMD18's radii for Br and I and at least 2 Å for each metal. Elements past Kr have def2's scalar-relativistic core potentials, and there is no other relativity, no spin–orbit coupling and no counterpoise correction. The second continuum is C-PCM, with 1.2 times the van der Waals radii (1.32 Å for H, and at least 2.4 Å for metals) and no surface tensions. The values in a vacuum are on the same structures. There most ions with two or more negative charges don't bind their last electrons, which only the basis holds in. Open shells are unrestricted. Several fillings of the centre's open shell were tried where its levels lie close.", "water": "With outer waters, a water molecule's chemical potential is the step from (H₂O)₁₂ to (H₂O)₁₃, by the means of about 16 searches of each. Without them, it's that of one molecule in the continuum, at 55.34 mol/L.", "protons": "With outer waters, the proton's chemical potential is calculated, as the step from (H₂O)₁₂ to H⁺(H₂O)₁₂. Without them it isn't calculated: its hydration free energy is −1112.5 kJ/mol, which Tissandier and colleagues derived from measurements (as given by Kelly, Cramer and Truhlar, J. Phys. Chem. B 111, 408).", "electrons": "The electron is at the standard hydrogen electrode, with H₂ gas at 1 bar calculated in the same method.", "properties": "Charges, spins and Wiberg's bond orders are of ωB97M-V's orbitals in SMD, in intrinsic atomic orbitals that are built on the free atoms' Hartree–Fock orbitals. The frontier levels are that calculation's too, where the lowest empty one is often a diffuse state, and the dipole is about the centre of mass.", "tests": "Of 464 species that were searched again with twice the starts, 13 came out over 14 kJ/mol lower with outer waters, which is 2.5 powers of ten in a constant, and 13 as much higher. The largest fall was 25 kJ/mol. Of 925 searches of outer waters on ions that had several, 1 ended over 25 kJ/mol above their middle one, or the lower of two. Such a stray is left out, but wouldn't be noticed in a complex with a ligand, which nearly always has only one. In 189 reactions with no outer waters, ωB97M-V/def2-QZVPPD was 2.9 kJ/mol from the main method on average (4.2% of their free energies' mean size). In 189 reactions with no outer waters, ωB97M-V by Psi4 was 0.9 kJ/mol from the main method on average (1.3% of their free energies' mean size).", "runs": "The runs below include those on rival forms, whose warnings needn't apply to the forms that are used."}, "results": [{"model": "with 12 outer waters", "equation": "[Cu(NH₂OH)₂(H₂O)₄]²⁺ + e⁻ ⇌ [Cu(NH₂OH)₂]⁺ + 4 H₂O", "known_error": "Against 76 potentials that were measured, or follow from measured constants, ωB97M-V's values with 12 outer waters were 0.20 V off on average (34% of their mean size), with a mean error of +0.12. The other methods' average misses were: PBE0-D3(BJ) 0.19, r²SCAN-D4 0.31, CCSD(T) 0.08 (on 12). Between like-charged cases that differ only in the ion or the ligand, the 104 changes were off by 35% of their measured mean size, and 96% of the 83 of 0.2 V or more had the right sign. Within one oxidation state, the 46 changes were off by 14% of their measured mean size, and 100% of the 35 of 0.2 V or more had the right sign. The check of ωB97M-V, whose marks were 0.3 V, 50% and 85%, was passed. For the 13 with this case's charges, the mean error was +0.08, with a standard deviation of 0.17. For the 12 with this ion, the mean error was −0.09, with a standard deviation of 0.09. Too few have this ligand to give an error for those.", "scatter": "Independent searches of one solute's outer waters scatter by about 6 kJ/mol, which here is a standard deviation of about 0.08 in the value.", "standard potential against the hydrogen electrode, in V": {"ωB97M-V": 0.23, "PBE0-D3(BJ)": 0.37, "r²SCAN-D4": 0.11}, "agreement": "The 3 methods agree in sign, and span 0.26, or 113% of ωB97M-V's value. They share the structures and the model of the water, whose errors aren't in that spread."}, {"model": "with no outer waters", "equation": "[Cu(NH₂OH)₂(H₂O)₄]²⁺ + e⁻ ⇌ [Cu(NH₂OH)₂(H₂O)]⁺ + 3 H₂O", "known_error": "Against 76 potentials that were measured, or follow from measured constants, ωB97M-V's values with no outer waters were 0.47 V off on average (83% of their mean size), with a mean error of +0.43. The other methods' average misses were: PBE0-D3(BJ) 0.36, r²SCAN-D4 0.27, LC-ωPBE-D3(BJ) 0.44, CCSD(T) 0.29 (on 12). Between like-charged cases that differ only in the ion or the ligand, the 104 changes were off by 29% of their measured mean size, and 99% of the 83 of 0.2 V or more had the right sign. Within one oxidation state, the 46 changes were off by 18% of their measured mean size, and 100% of the 35 of 0.2 V or more had the right sign. The check of ωB97M-V, whose marks were 0.3 V, 50% and 85%, was missed. For the 13 with this case's charges, the mean error was +0.54, with a standard deviation of 0.17. For the 12 with this ion, the mean error was +0.38, with a standard deviation of 0.18. Too few have this ligand to give an error for those.", "standard potential against the hydrogen electrode, in V": {"ωB97M-V": 0.77, "PBE0-D3(BJ)": 0.57, "r²SCAN-D4": 0.32, "LC-ωPBE-D3(BJ)": 0.83}, "agreement": "The 4 methods agree in sign, and span 0.51, or 66% of ωB97M-V's value. They share the structures and the model of the water, whose errors aren't in that spread.", "in_another_continuum": {"ωB97M-V in C-PCM": 0.85}}], "free_energy's_parts_kJ_per_mol, with H₂ as the reductant": {"ωB97M-V energy in a vacuum": 633.6, "ωB97M-V SMD solvation": 511.8, "the protons' cited hydration": -1112.5, "B3LYP-D4 nuclear motion, with spin and symmetry": -107.3, "total with no outer waters": -74.5, "ωB97M-V change to the model with outer waters": 52.7, "total with 12 outer waters": -21.8}, "species": [{"species": "[Cu(NH₂OH)₂(H₂O)₄]²⁺", "spin": "doublet", "spins_tried": ["doublet"], "ωB97M-V_⟨S²⟩": 0.752, "coordination_number": 6, "shape": "octahedral", "opposite_each_other": ["H₂O and H₂O", "H₂O and O on N of NH₂OH", "H₂O and amine N of NH₂OH"], "bonds_to_the_centre": [{"donor": "O on N of NH₂OH", "B3LYP-D4_lengths_Å": [1.987], "ωB97M-V_bond_orders": [0.25]}, {"donor": "amine N of NH₂OH", "B3LYP-D4_lengths_Å": [2.035], "ωB97M-V_bond_orders": [0.26]}, {"donor": "H₂O", "B3LYP-D4_lengths_Å": [2.049, 2.049, 2.323, 2.459], "ωB97M-V_bond_orders": [0.16, 0.16, 0.07, 0.05]}], "ωB97M-V_charges_e": {"Cu": 1.39, "NH₂OH, on average": 0.14, "H₂O, on average": 0.08}, "ωB97M-V_spin_on_the_centre": 0.74, "the_ligands'_movable_protons_are_on": {"amine N": 1, "O on N": 1}, "most_positive_proton": {"on": "O", "ωB97M-V_charge_e": 0.44, "B3LYP-D4_bond_length_Å": 0.972}, "ωB97M-V_levels_eV": {"highest filled": -10.408, "lowest empty": -0.716}, "ωB97M-V_dipole_D": 9.53, "ωB97M-V_SMD_solvation_energy_kJ_per_mol": -885.6, "B3LYP-D4_zero_point_energy_kJ_per_mol": 483.7, "symmetry_number": 1, "searched": {"relaxations by the learned potential": 660, "constitutions ranked by DFT": 95, "forms that DFT began to relax": 12}, "other_forms": [{"form": "[Cu(NH₂OH)₂(H₂O)₄]²⁺", "spin": "doublet", "shape": "octahedral", "donors": {"amine N of NH₂OH": 2, "H₂O": 4}, "the_ligands'_movable_protons_are_on": {"O on N": 2}, "free_energy_above_it_with_no_outer_waters_kJ_per_mol": {"ωB97M-V": 1.2, "PBE0-D3(BJ)": 1.9, "r²SCAN-D4": 5.0, "LC-ωPBE-D3(BJ)": 0.7}}, {"form": "[Cu(NH₂OH)₂(H₂O)₃]²⁺", "spin": "doublet", "shape": "square pyramidal", "donors": {"amine N of NH₂OH": 2, "H₂O": 3}, "the_ligands'_movable_protons_are_on": {"O on N": 2}, "free_energy_above_it_with_no_outer_waters_kJ_per_mol": {"ωB97M-V": 4.8, "PBE0-D3(BJ)": 6.8, "r²SCAN-D4": 13.1, "LC-ωPBE-D3(BJ)": 0.8}}], "B3LYP-D4_harmonic_wavenumbers_cm⁻¹": "65i 58i 39i 51 67 74 86 101 108 111 122 149 154 159 194 206 230 232 245 286 298 301 309 317 366 378 408 443 463 494 597 626 637 732 1022 1062 1201 1211 1221 1317 1509 1528 1561 1574 1577 1578 1585 1607 1612 3201 3284 3404 3441 3459 3516 3735 3738 3760 3762 3807 3811 3838 3843", "B3LYP-D4_atoms_Å": "Cu 0.000 0.000 0.000; N -0.050 -0.532 -2.791; O -0.668 -0.943 -1.616; H -0.671 -0.706 -3.595; H 0.829 -1.050 -2.947; N -1.920 0.580 0.344; O -2.823 0.174 -0.661; H -1.976 1.603 0.415; H -2.255 0.195 1.235; O 1.933 -0.458 -0.503; O 0.561 1.011 1.691; O 0.368 1.906 -1.509; O -0.083 -1.947 1.265; H 0.169 0.486 -2.739; H -2.231 -0.312 -1.294; H 2.269 -1.228 -0.014; H 2.567 0.257 -0.326; H 0.673 1.966 1.547; H 1.410 0.705 2.053; H 1.228 2.356 -1.529; H -0.293 2.616 -1.534; H -0.597 -2.641 0.823; H -0.515 -1.833 2.126", "forms_compared_with_outer_waters": {"about": "Each is from its own search, and as DFT left it. Their free energies are by ωB97M-V and the learned potential's vibrations, and are unsure by about 10 kJ/mol. ", "forms": [{"form": "[Cu(NH₂OH)₂(H₂O)₄]²⁺", "spin": "doublet", "shape": "octahedral", "donors": {"O on N of NH₂OH": 1, "amine N of NH₂OH": 1, "H₂O": 4}, "the_ligands'_movable_protons_are_on": {"amine N": 1, "O on N": 1}, "free_energy_kJ_per_mol": 0}, {"form": "[Cu(NH₂OH)₂(H₂O)₄]²⁺", "spin": "doublet", "shape": "octahedral", "donors": {"amine N of NH₂OH": 2, "H₂O": 4}, "the_ligands'_movable_protons_are_on": {"O on N": 2}, "free_energy_kJ_per_mol": 3}]}, "its_clusters_with_outer_waters": [{"hydrogen_bonds_given_to_the_outer_waters": 11, "hydrogen_bonds_taken_from_them": 4, "ωB97M-V_charge_on_them_e": 0.45, "B3LYP-D4_bonds_to_the_centre_Å": {"O on N of NH₂OH": [2.003], "amine N of NH₂OH": [2.049], "H₂O": [2.036, 2.042, 2.455, 2.474]}, "ωB97M-V_chemical_potential_less_that_with_no_outer_waters_kJ_per_mol": -18.8}], "the_first_cluster's_B3LYP-D4_atoms_Å": "Cu 0.000 0.000 0.000; N -0.023 -0.387 -2.875; O -0.622 -0.848 -1.704; H -0.579 -0.719 -3.695; H 0.931 -0.798 -2.969; N -1.962 0.516 0.287; O -2.825 0.121 -0.761; H -2.034 1.541 0.367; H -2.317 0.097 1.152; O 1.937 -0.571 -0.302; O 0.392 0.822 1.821; O 0.301 1.986 -1.411; O -0.360 -2.153 1.163; H 0.053 0.645 -2.833; H -2.192 -0.304 -1.399; H 2.144 -1.293 0.347; H 2.607 0.137 -0.087; H 0.393 1.818 1.818; H 1.262 0.548 2.216; H 1.102 2.476 -1.119; H -0.444 2.556 -1.123; H -0.836 -2.732 0.533; H -0.965 -1.901 1.893; O -1.146 -3.423 -1.213; H -2.075 -3.613 -1.417; H -1.002 -2.482 -1.497; O 0.500 -3.790 -3.514; H -0.055 -3.855 -2.708; H 1.225 -3.185 -3.252; O 2.749 -0.004 2.856; H 2.882 0.030 3.815; H 2.688 -0.957 2.611; O 2.419 -1.855 -2.699; H 3.233 -1.576 -3.143; H 2.435 -1.437 -1.807; O 2.239 -2.405 1.668; H 2.646 -3.281 1.585; H 1.258 -2.527 1.595; O 3.744 1.185 0.577; H 4.691 1.001 0.360; H 3.596 0.885 1.501; O -1.676 3.427 -0.050; H -1.010 3.654 0.640; H -2.146 4.248 -0.257; O 6.366 0.690 -0.033; H 6.753 1.367 -0.611; H 6.496 -0.143 -0.513; O 2.395 3.361 -0.209; H 2.953 4.070 -0.561; H 3.005 2.636 0.085; O -1.117 -2.007 -4.904; H -0.583 -2.725 -4.482; H -2.039 -2.291 -4.810; O 0.453 3.506 1.663; H 0.650 4.035 2.450; H 1.224 3.611 1.048; O -1.554 -0.704 3.204; H -0.848 -0.069 2.960; H -1.409 -0.911 4.139"}, {"species": "[Cu(NH₂OH)₂(H₂O)]⁺", "spin": "singlet", "coordination_number": 3, "shape": "T-shaped", "opposite_each_other": ["amine N of NH₂OH and amine N of NH₂OH"], "bonds_to_the_centre": [{"donor": "amine N of NH₂OH", "B3LYP-D4_lengths_Å": [1.948, 1.956], "ωB97M-V_bond_orders": [0.26, 0.26]}, {"donor": "H₂O", "B3LYP-D4_lengths_Å": [2.464], "ωB97M-V_bond_orders": [0.04]}], "ωB97M-V_charges_e": {"Cu": 0.7, "NH₂OH, on average": 0.1, "H₂O": 0.09}, "the_ligands'_movable_protons_are_on": {"O on N": 2}, "most_positive_proton": {"on": "O", "ωB97M-V_charge_e": 0.43, "B3LYP-D4_bond_length_Å": 0.971}, "ωB97M-V_levels_eV": {"highest filled": -9.139, "lowest empty": 0.684}, "ωB97M-V_dipole_D": 2.84, "ωB97M-V_SMD_solvation_energy_kJ_per_mol": -281.5, "B3LYP-D4_zero_point_energy_kJ_per_mol": 287.6, "symmetry_number": 2, "searched": {"relaxations by the learned potential": 660, "constitutions ranked by DFT": 60, "forms that DFT began to relax": 9}, "other_forms": [{"form": "[Cu(NH₂OH)₂(H₂O)₂]⁺", "spin": "singlet", "shape": "seesaw", "donors": {"amine N of NH₂OH": 2, "H₂O": 2}, "the_ligands'_movable_protons_are_on": {"O on N": 2}, "free_energy_above_it_with_no_outer_waters_kJ_per_mol": {"ωB97M-V": 16.8, "PBE0-D3(BJ)": 21.1, "r²SCAN-D4": 14.8, "LC-ωPBE-D3(BJ)": 21.6}}, {"form": "[Cu(NH₂OH)₂]⁺", "spin": "singlet", "shape": "linear", "donors": {"amine N of NH₂OH": 2}, "the_ligands'_movable_protons_are_on": {"O on N": 2}, "free_energy_above_it_with_no_outer_waters_kJ_per_mol": {"ωB97M-V": 4.0, "PBE0-D3(BJ)": 4.7, "r²SCAN-D4": 9.7, "LC-ωPBE-D3(BJ)": 2.4}}], "B3LYP-D4_harmonic_wavenumbers_cm⁻¹": "17 48 60 76 99 122 185 222 242 253 261 306 416 492 558 590 702 986 989 1221 1225 1320 1332 1410 1501 1570 1600 1609 3423 3438 3444 3497 3504 3761 3769 3842", "B3LYP-D4_atoms_Å": "Cu 0.000 0.000 0.000; N -1.809 -0.471 -0.548; O -2.357 0.087 -1.743; H -1.884 -1.489 -0.661; H -2.472 -0.224 0.197; N 1.819 0.644 0.322; O 2.470 0.081 1.458; H 1.836 1.661 0.456; H 2.429 0.454 -0.481; O 0.282 -1.414 1.999; H -1.656 0.644 -2.118; H 1.801 -0.539 1.834; H 0.294 -2.378 1.893; H -0.264 -1.245 2.783", "its_clusters_with_outer_waters": [{"its_form_in_this_cluster": {"form": "[Cu(NH₂OH)₂]⁺", "spin": "singlet", "shape": "linear", "donors": {"amine N of NH₂OH": 2}, "the_ligands'_movable_protons_are_on": {"O on N": 2}}, "hydrogen_bonds_given_to_the_outer_waters": 3, "hydrogen_bonds_taken_from_them": 3, "ωB97M-V_charge_on_them_e": 0.14, "B3LYP-D4_bonds_to_the_centre_Å": {"amine N of NH₂OH": [1.934, 1.941]}, "ωB97M-V_chemical_potential_less_that_with_no_outer_waters_kJ_per_mol": -0.3}], "the_first_cluster's_B3LYP-D4_atoms_Å": "Cu 0.000 0.000 0.000; N -1.914 -0.123 -0.248; O -2.538 0.794 -1.144; H -2.137 -1.057 -0.608; H -2.420 -0.038 0.646; N 1.925 0.032 0.241; O 2.419 -0.818 1.274; H 2.240 0.982 0.473; H 2.428 -0.235 -0.613; O 0.225 -1.942 2.145; H -1.809 1.412 -1.464; H 1.606 -1.301 1.620; H -0.334 -2.457 1.516; H -0.366 -1.278 2.575; O -5.168 -1.989 1.392; H -5.585 -2.652 1.962; H -4.662 -2.491 0.706; O -0.622 2.402 -1.873; H 0.022 2.018 -2.488; H -0.090 2.736 -1.100; O -1.258 0.063 3.287; H -2.182 0.129 2.928; H -1.354 -0.001 4.249; O -6.364 -0.248 -0.486; H -5.782 -0.502 -1.234; H -6.100 -0.867 0.229; O 0.801 3.298 0.230; H 0.659 4.244 0.385; H 0.638 2.862 1.108; O -4.740 1.889 0.290; H -5.409 1.217 0.013; H -3.969 1.681 -0.276; O -3.745 -3.060 -0.684; H -4.086 -3.888 -1.055; H -3.937 -2.365 -1.363; O 2.950 1.035 3.293; H 2.870 0.277 2.672; H 2.978 0.635 4.176; O -3.734 0.204 2.262; H -4.227 -0.617 2.031; H -4.107 0.898 1.669; O 0.475 2.155 2.659; H -0.175 1.439 2.840; H 1.345 1.781 2.933; O -1.160 -3.451 0.300; H -2.072 -3.309 -0.045; H -1.115 -4.397 0.508; O -4.337 -0.937 -2.334; H -3.686 -0.226 -2.139; H -4.367 -1.017 -3.300"}], "run_times": ["a search by a learned potential (OrbMol-v2, with a cheap continuum), with single points by B3LYP-D4 in C-PCM water in PySCF, 2 runs (17 to 23 atoms): 128 to 340 s each on 16 vCPUs (AMD EPYC, Intel Xeon).", "relaxation of the likeliest forms by B3LYP-D4 in C-PCM water, in PySCF, 4 runs (17 to 23 atoms): 234 to 1,647 s each on 8 vCPUs (AMD EPYC).", "a search by a learned potential (OrbMol-v2, with a cheap continuum), with single points and forces by B3LYP-D4 in C-PCM water in PySCF, 4 runs (17 to 23 atoms): 149 to 598 s each on 16 vCPUs (AMD EPYC, Intel Xeon).", "a search by a learned potential (OrbMol-v2, with a cheap continuum), with single points by B3LYP-D4 in C-PCM water in PySCF (3 atoms): 18 s on 8 vCPUs (AMD EPYC).", "relaxation of the likeliest forms by B3LYP-D4 in C-PCM water, in PySCF (3 atoms): 17 s on 4 vCPUs (AMD EPYC).", "vibrations by B3LYP-D4 in C-PCM water, in PySCF, 4 runs (2 to 14 atoms): 5 to 341 s each on 4 vCPUs (AMD EPYC).", "def2-TZVPD single points in PySCF, in four functionals in SMD water, and in ωB97M-V also in C-PCM and a vacuum, 12 runs (2 to 23 atoms): 5 to 858 s each on 4 vCPUs (AMD EPYC, Intel Xeon).", "vibrations by B3LYP-D4 in C-PCM water, in PySCF, 4 runs (17 to 23 atoms): 182 to 736 s each on 16 vCPUs (AMD EPYC).", "a search of outer waters by a learned potential (OrbMol-v2, with a cheap continuum), 4 runs (50 to 59 atoms): 406 to 1,274 s each on 32 vCPUs (AMD EPYC, Intel Xeon).", "relaxation with outer waters by B3LYP-D4 in C-PCM water, in PySCF, 2 runs (59 atoms): 1,069 to 1,130 s each on 32 vCPUs (AMD EPYC, Intel Xeon).", "def2-TZVPD single points in PySCF, in three functionals in SMD water, 2 runs (59 atoms): 1,104 to 1,172 s each on 32 vCPUs (AMD EPYC).", "vibrations with outer waters by B3LYP-D4 in C-PCM water, in PySCF, 6 runs (50 to 59 atoms): 1,296 to 2,511 s each on 32 vCPUs (AMD EPYC, Intel Xeon).", "relaxation with outer waters by B3LYP-D4 in C-PCM water, in PySCF, 2 runs (50 to 53 atoms): 1,031 to 1,811 s each on 16 vCPUs (AMD EPYC).", "def2-TZVPD single points in PySCF, in three functionals in SMD water, 2 runs (50 to 53 atoms): 996 to 1,026 s each on 16 vCPUs (AMD EPYC).", "relaxation by B3LYP-D4 in C-PCM water, in PySCF (2 atoms): 17 s on 4 vCPUs (AMD EPYC)."]}